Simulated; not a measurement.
{"formula": "PtSnSe4", "space_group": "C2/m", "property": "infrared spectrum", "method": {"name": "r²SCAN+rVV10, from the harmonic vibrations at Γ and the Born charges, with the response to a field in r²SCAN", "program": "dft", "known_error": "In our tests of r²SCAN on 200 measured infrared and Raman lines of 41 crystals, half of the frequencies were within 1.6% and nine in ten within 7%, soft ones worst, but no intensity was compared with a measurement."}, "notes": ["By symmetry, the optical modes are 4Ag + 2Bg, seen in Raman spectra alone; and 3Au + 6Bu, seen in infrared spectra alone.", "Only a few kinds of bond are examined in naming a mode's motion, so it may also stretch others.", "The lines are at their harmonic, transverse frequencies. Stability away from Γ wasn't calculated. Intensities are areas, averaged over directions and for a mole of the formula as it's written. A relative one has the largest as 100, and is null where symmetry forbids the line. Brackets give the direction of the field that is absorbed. Only the main shares of the kinetic energy are given.", "The values leave out spin–orbit coupling."], "caution": "Some of these results are doubtful; see the notes after them.", "values": {"infrared_active_lines": 9, "strongest_line_cm-1": 134, "its_intensity_km_per_mol": 188, "total_intensity_km_per_mol": 790, "highest_polar_longitudinal_frequency_cm-1": 235, "lines": [{"frequency_cm-1": 86, "symmetry": "Au (∥ b)", "relative_intensity": 37, "raman_active": false, "kinetic_energy": "Sn 43%, Se 38%, Pt 20%"}, {"frequency_cm-1": 87, "symmetry": "Bu (⊥ b)", "relative_intensity": 4, "raman_active": false, "kinetic_energy": "Se 40%, Sn 36%, Pt 24%"}, {"frequency_cm-1": 129, "symmetry": "Bg", "relative_intensity": null, "raman_active": true, "kinetic_energy": "Se 100%", "motion": "stretches Sn–Se"}, {"frequency_cm-1": 134, "symmetry": "Bu (⊥ b)", "relative_intensity": 100, "raman_active": false, "kinetic_energy": "Se 49%, Sn 42%"}, {"frequency_cm-1": 154, "symmetry": "Ag", "relative_intensity": null, "raman_active": true, "kinetic_energy": "Se 100%", "motion": "stretches Sn–Se"}, {"frequency_cm-1": 167, "symmetry": "Au (∥ b)", "relative_intensity": 76, "raman_active": false, "kinetic_energy": "Se 62%, Sn 38%", "motion": "stretches Sn–Se"}, {"frequency_cm-1": 169, "symmetry": "Bg", "relative_intensity": null, "raman_active": true, "kinetic_energy": "Se 100%", "motion": "stretches Pt–Se"}, {"frequency_cm-1": 178, "symmetry": "Ag", "relative_intensity": null, "raman_active": true, "kinetic_energy": "Se 100%", "motion": "stretches Pt–Se"}, {"frequency_cm-1": 188, "symmetry": "Ag", "relative_intensity": null, "raman_active": true, "kinetic_energy": "Se 100%", "motion": "stretches Sn–Se"}, {"frequency_cm-1": 191, "symmetry": "Bu (⊥ b)", "relative_intensity": 35, "raman_active": false, "kinetic_energy": "Se 46%, Pt 42%", "motion": "stretches Pt–Se"}, {"frequency_cm-1": 203, "symmetry": "Au (∥ b)", "relative_intensity": 78, "raman_active": false, "kinetic_energy": "Se 51%, Pt 49%", "motion": "stretches Pt–Se"}, {"frequency_cm-1": 205, "symmetry": "Bu (⊥ b)", "relative_intensity": 4, "raman_active": false, "kinetic_energy": "Se 58%, Pt 27%", "motion": "stretches Pt–Se and Sn–Se"}, {"frequency_cm-1": 208, "symmetry": "Ag", "relative_intensity": null, "raman_active": true, "kinetic_energy": "Se 100%", "motion": "stretches Pt–Se"}, {"frequency_cm-1": 221, "symmetry": "Bu (⊥ b)", "relative_intensity": 86, "raman_active": false, "kinetic_energy": "Se 57%, Sn 43%", "motion": "stretches Sn–Se"}, {"frequency_cm-1": 234, "symmetry": "Bu (⊥ b)", "relative_intensity": 2, "raman_active": false, "kinetic_energy": "Se 49%, Pt 36%", "motion": "stretches Pt–Se"}]}, "structure": {"cell": {"a": 11.817, "b": 3.775, "c": 6.51, "beta": 100.85}, "sites": [["Pt", "2a", 0, 0, 0], ["Sn", "2d", 0, 0.5, 0.5], ["Se", "4i", 0.129, 0, 0.3553], ["Se", "4i", 0.3808, 0, 0.1054]], "relaxed_in": "r²SCAN+rVV10", "starting_structure": "a calculated one from the Open Quantum Materials Database"}, "ground_state": {"method": "r²SCAN+rVV10", "program": "dft", "energy_above_hull_meV_per_atom": 7, "magnetic_order": "none"}, "notes_on_the_results": {"notes": ["The second strongest line, at 221 cm⁻¹, is 86% as strong as the strongest, so a small error could make them change places.", "The Born charges, as means over directions and each element's atoms, are 0.55 for Pt, 3.94 for Sn and −1.12 for Se. A line's dipole needn't follow from the mean Born charges, since their principal values run from −0.65 to 2.28 for Pt, from 1.47 to 5.69 for Sn and from −2.24 to 0.28 for Se.", "The remaining notes are on the crystal's structure and ground state.", "The crystal's relaxation began in space group P-1 with 6 atoms in the primitive cell, and ended within 0.03 Å of the higher symmetry of space group C2/m.", "The crystal lies 7 meV per atom above another structure of this formula, one from our own calculations in space group P-1.", "At its size, the gap in r²SCAN+rVV10 is typically 20 to 40% too narrow, by our tests, and can be under half the real one."]}, "run_times": {"this_property": ["r²SCAN+rVV10 finite-difference Γ-point phonons with their ground state (6 atoms, 160 k-points): 58 s on 16 vCPUs (AMD EPYC).", "r²SCAN DFPT permittivity and Born charges with their ground state (6 atoms, 160 k-points, 360-point k-mesh for the density and further k-points of its own for the field's response): 50 s on 16 vCPUs (AMD EPYC).", "Together these used 29 vCPU-minutes."]}}